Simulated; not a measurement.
{"formula": "Ca3Ni6IrB2", "space_group": "R-3m", "property": "optical response and colour of a metal", "method": {"name": "r²SCAN", "program": "dft", "known_error": "In our tests on 21 metals, its reflectance near 633 nm missed the measured one by 4 percentage points in the median, but by 19 to 28 in copper, TiN and AuAl₂, and in an earlier test by 38 in VN."}, "notes": ["The spectrum is that of independent particles, without local fields or spin–orbit coupling. The free electrons' damping isn't calculated, but taken as 0.1 eV. The transitions between bands are smeared by 0.1 eV, and their lifetimes, which would smooth peaks and dips, are left out.", "A reflectance is a flat surface's at normal incidence, and the colour is that of its mirror reflection in daylight. They and ε are means over polarisations. The film is free-standing and has that mean ε, and the sunlight is AM1.5G. The sphere is far smaller than the wavelength, and a value for a range is a mean over photon energy.", "The lowest plasmon is taken as the first energy at which ε₁ rises through zero with an ε₂ under 2, or under 5 if that zero is sharp. The strongest peak of energy loss can lie far higher. Over 8 eV ε₁ often grazes zero, so the plasmon can be many eV wide, and another zero could have counted. Its energy hasn't been tested against measurement."], "structure": {"cell": {"a": 5.105, "c": 21.521}, "sites": [["Ca", "3a", 0, 0, 0], ["Ca", "6c", 0, 0, 0.1459], ["Ni", "18h", 0.1613, 0.8387, 0.3965], ["Ir", "3b", 0, 0, 0.5], ["B", "6c", 0, 0, 0.33]], "relaxed_in": "r²SCAN", "starting_structure": "a guess, made by putting other elements into another crystal's structure, and relaxing or resizing it with learned potentials"}, "values": {"unscreened_plasma_energy_of_free_electrons_eV": 2.9, "least_unscreened_plasma_energy_over_polarisations_eV": 2.58, "polarisation_of_plasmon_and_onset": "along c", "lowest_plasmon_eV": 9.56, "interband_onset_eV": null, "reflectance_percent": {"450 nm": 50, "550 nm": 53, "633 nm": 59, "650 nm": 59}, "permittivity_at_633_nm": {"ε1": -6.1, "ε2": 17}, "interband_ε2": {"0.5 eV": 65, "0.75 eV": 64, "1 eV": 36, "1.25 eV": 31, "1.5 eV": 28, "2 eV": 16, "3 eV": 9.5, "5 eV": 8.1}, "plasmonic_quality_−ε1/ε2_at_633_nm": 0.35, "colour_CIELAB": {"L*": 78, "a*": 3, "b*": 4, "C*": 5}, "sunlight_absorbed_by_an_opaque_piece_percent": 41, "daylight_through_a_10_nm_film_percent": 30, "width_of_hyperbolic_range_eV": 0.0, "absorption_of_a_small_sphere_in_water_um2_per_um3": {"400 to 700 nm": 20, "700 to 1350 nm": 4.9}, "mean_interband_ε2_from_800_to_2500_nm": 44}, "ground_state": {"method": "r²SCAN", "program": "dft", "energy_above_hull_meV_per_atom": 0, "magnetic_order": "none"}, "notes_on_the_results": {"notes": ["The free electrons' plasma energy is 2.90 eV (2.6 across c and 3.5 along c). The plasmon is given for light polarised along c, where the crystal conducts best. With the transitions between bands, the lowest plasmon lies at 9.56 eV, where that polarisation's ε₁ rises through zero and ε₂, with the free electrons' part, is 1.5.", "Up to 8 eV, the mean ε₂ of the transitions between bands has a local peak of 72 at 0.6 eV. For light polarised along c, the ε₂ of the transitions between bands is already over 1 at 0.3 eV, the lowest energy that is looked at, so no onset is given. A clear window, in which it stays under 1 just above the plasmon, is looked for only where the plasmon lies under 5 eV.", "At 633 nm, by axis, ε is −3.9 + 16i across c and −11 + 20i along c. Depending on the polarisation, it reflects 55% across c and 66% along c, a contrast of 10 points by the unrounded values.", "The absorption of a small sphere of it in water has no strong, clear peak between 0.5 and 5 eV, but rises to 63 μm² per μm³ by 5 eV. The sphere's plasmon needs ε₁ near −3.5 and a small ε₂.", "From 3.27 eV to 4.92 eV, ε₁ is negative for one polarisation and positive for another, and that is the widest of several such stretches. But to count as hyperbolic it has to be larger in size than ε₂ in both, and no such range is 0.05 eV wide. Within that stretch it comes nearest at 4.28 eV, where ε is 2.0 + 7.4i across c and −2.2 + 6.6i along c."]}, "run_times": {"this_property": ["r²SCAN single point with independent-particle optics (12 atoms, 392 k-points, 182 bands, k·p interpolation between the k-points): 2.9 min on 4 vCPUs (AMD EPYC)."]}}